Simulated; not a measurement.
{"formula": "CaY2Ag", "space_group": "P4mm", "property": "orbital make-up of the electronic states", "method": {"name": "r²SCAN, with Löwdin's projections of the states", "program": "our DFT code", "known_error": "In our tests on 61 crystals, our DFT code and VASP agreed within 0.05 eV on a centre and 1 point on a share nine times in ten, but another choice of orbitals often changes a share by 10 to 60% of itself, and typically moves a centre by 0.1 eV, or by 0.3 for an early metal's d and 0.7 for a metal's p."}, "notes": ["Our DFT code projects the states on free atoms' orbitals, made orthogonal by Löwdin's method, and our own script averages over energy, so counts and shares are approximate.", "A shell's centre is the mean energy of the middle 80% of its filled states, over all its element's atoms, and its marks are the means around their 10% and 90% points. Its count includes its share of the bonds, so a formally empty shell has one too.", "Energies are from the Fermi level, and states are counted down to −12 eV, or −17 for Y 4d. A shell may have gaps between its marks, so its centre is a mean and needn't be a level. Weight in a distant band can pull a mark far out, and the centre too.", "Densities of states are of both spins, and are converged to about 5%, except beside narrow peaks and in dips. Those at the Fermi level are averaged over about 0.1 eV, so beside a steep edge they take in its tail.", "The rest of the states lies in shells that aren't named, such as most elements' outer s, or in no orbital, as between the atoms. Most metals' empty p shells aren't projected on, so their neighbours' counts and shares take in part of that weight.", "The empty d shell of Ca is projected on for the shares, and not for the counts.", "The d shells of Ca and Y are wide enough to take in part of the neighbours' states, so their weight in the filled states and at the Fermi level can be too high.", "The remaining notes are on the crystal's structure and ground state.", "r²SCAN can give a metal moments that are too large, or that the real one lacks, and can choose the wrong order."], "values": {"filled_shells": {"Y 4d": {"electrons_per_atom": 2.1, "centre_eV": -1.09, "lower_mark_eV": -3.1, "upper_mark_eV": -0.3}, "Ag 4d": {"electrons_per_atom": 9.8, "centre_eV": -5.12, "lower_mark_eV": -5.4, "upper_mark_eV": -4.8}}, "states_at_the_fermi_level_per_eV_per_atom": 0.51, "mean_states_per_eV_per_atom_in_ranges_from_the_fermi_level": {"−1.5 to 0 eV": 0.8, "−0.3 to 0 eV": 0.66, "0 to 0.3 eV": 0.6, "0 to 1.5 eV": 1.06}, "shares_at_the_fermi_level_percent": {"Y 4d": 50, "Ca 3d": 19, "Ag 4d": 1, "the rest": 29}, "states_at_the_fermi_level_per_eV_per_atom_of_its_element": {"Ca 3d": 0.39, "Y 4d": 0.51, "Ag 4d": 0.029}}, "structure": {"cell": {"a": 3.656, "c": 9.084}, "sites": [["Ca", "1a", 0, 0, 0], ["Y", "1a", 0, 0, 0.4002], ["Y", "1b", 0.5, 0.5, 0.6704], ["Ag", "1b", 0.5, 0.5, 0.2164]], "relaxed_in": "r²SCAN", "starting_structure": "a calculated one from the Alexandria database"}, "ground_state": {"method": "r²SCAN", "program": "our DFT code", "energy_above_hull_meV_per_atom": 56, "magnetic_order": "ferromagnetic"}, "notes_on_the_results": {"notes": ["Within 1.5 eV of the Fermi level the density of states, per eV and atom and averaged over about 0.1 eV, is highest (1.53) at +0.45 eV. Within 1.5 eV of the Fermi level it is lowest (0.49) at +0.05 eV."]}, "run_times": {"this_property": ["Our DFT code, r²SCAN single point with density of states, 2 runs (4 atoms, 400 k-points, 2,592-point k-mesh for the density of states, spin-polarised): 39 to 42 s each on 16 vCPUs (AMD EPYC).", "Of these, the runs added for the analysis of the shells (methods run: r²SCAN) used 11 vCPU-minutes.", "Of these, the runs added for the analysis of the Fermi level (methods run: r²SCAN) used 10 vCPU-minutes.", "A calculation may also rest on runs that weren't added for it."]}}